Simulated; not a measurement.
{"formula": "Y8GeAs3Te4", "space_group": "R-3m", "property": "plasma frequency and Fermi velocity", "method": {"name": "r²SCAN+rVV10", "program": "The DFT code and BoltzTraP2 26.3.1", "known_error": "In our tests on 28 metals, its plasma frequencies missed the measured ones by 13% in the median and were mostly too high, most of all in the magnets Fe and FeSn, at 1.7 and 2.6 times the measured."}, "notes": ["BoltzTraP2 interpolated the bands from 146 irreducible k-points. The sums over the Fermi surface are at 300 K, without spin–orbit coupling. The plasma frequency is Drude's, unscreened. All electrons are taken to have one mean free path λ, which isn't calculated. Correlations that make electrons heavier are left out."], "values": {"plasma_frequency_eV": 3.8, "rms_fermi_velocity_1e5_m_per_s": 6.68, "resistivity_times_mean_free_path_1e-16_ohm_m2": 23.6, "lowest_plasma_frequency_eV": 3.11, "highest_plasma_frequency_eV": 4.1, "resistivity_times_mean_free_path_along_best_axis_1e-16_ohm_m2": 20.5, "resistivity_times_mean_free_path_along_worst_axis_1e-16_ohm_m2": 34.2}, "structure": {"cell": {"a": 8.398, "c": 21.062}, "sites": [["Y", "6c", 0, 0, 0.2601], ["Y", "18h", 0.1653, 0.8347, 0.0732], ["Ge", "3a", 0, 0, 0], ["As", "9e", 0.5, 0, 0], ["Te", "3b", 0, 0, 0.5], ["Te", "9d", 0.5, 0, 0.5]], "relaxed_in": "r²SCAN+rVV10", "starting_structure": "a calculated one from the Alexandria database"}, "ground_state": {"method": "r²SCAN+rVV10", "program": "dft", "energy_above_hull_meV_per_atom": 3, "magnetic_order": "none"}, "notes_on_the_results": {"notes": ["The plasma frequency is 4.10 eV in the ab plane and 3.11 along c, with a root mean square of 3.80. On their own k-mesh, these sums have 0.33 states per eV and atom at the Fermi level.", "The resistivity times λ is 20.5 × 10⁻¹⁶ Ω m² in the ab plane and 34.2 along c, with a harmonic mean of 23.6."]}, "run_times": {"this_property": ["r²SCAN+rVV10 single point with band energies, 5 runs (16 atoms, 5×5×5 k-mesh): from 11 s (bands at 32 k-points) to 52 s (bands at 320 k-points) on 16 vCPUs (AMD EPYC), summing to 2.5 min.", "BoltzTraP2, band interpolation and Boltzmann transport, 3 runs (16 atoms, 4 bands): from 3 s (32 irreducible k-points) to 3 s (146 irreducible k-points) on 4 vCPUs (AMD EPYC), summing to 9 s.", "Together these used 40 vCPU-minutes."]}}